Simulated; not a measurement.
{"formula": "La2P3N7", "space_group": "C2/c", "property": "electronic permittivity and Born charges", "method": {"name": "HSE06 perturbation theory, with the ions held, on the structure from r²SCAN", "program": "dft", "known_error": "In our tests of HSE06 on 19 crystals without moments, the electronic permittivity was typically 2% from the measured one, and at worst 35% too low."}, "notes": ["The indices and the reflectance, at normal incidence, hold well below the gap and above the vibrations, and the polarisability is by Clausius and Mossotti's relation. A single permittivity is a mean over directions, and the single index and the reflectance follow from the mean electronic permittivity. The principal indices are listed lowest first, and the birefringence is their spread.", "Tensors have x along a and y in the plane of a and b, and a Born tensor is that of the atom at its site's listed position, with a row for each direction of the field. An element's sites are numbered in the structure's order.", "The structure's stability wasn't tested in HSE06.", "The remaining notes are on the crystal's structure and ground state.", "The gap in r²SCAN is typically 20 to 30% too narrow, by our tests."], "structure": {"cell": {"a": 7.851, "b": 10.39, "c": 7.82, "beta": 111.1}, "sites": [["La", "8f", 0.2264, 0.042, 0.4787], ["P", "4e", 0, 0.7436, 0.25], ["P", "8f", 0.1145, 0.273, 0.1338], ["N", "4e", 0, 0.3445, 0.25], ["N", "8f", 0.0293, 0.3472, 0.9303], ["N", "8f", 0.107, 0.1212, 0.1336], ["N", "8f", 0.177, 0.163, 0.7713]], "relaxed_in": "r²SCAN", "starting_structure": "a guess, made by putting other elements into another crystal's structure, and relaxing or resizing it with learned potentials"}, "values": {"electronic_permittivity": 4.93, "refractive_index": 2.22, "principal_refractive_indices": [2.19, 2.222, 2.246], "birefringence": 0.056, "reflectance_below_the_gap": 0.143, "electronic_polarisability_Å3_per_formula_unit": 20.1, "electronic_permittivity_tensor": [[4.85, 0, -0.07], [0, 5.04, 0], [-0.07, 0, 4.89]], "born_charges_e": [{"site": "La", "mean": 4.09, "tensor": [[3.96, 0.09, -0.04], [0.16, 4.33, -0.08], [-0.07, -0.16, 3.98]]}, {"site": "P1", "mean": 3.9, "tensor": [[4.17, 0, 0.19], [0, 2.95, 0], [0.24, 0, 4.57]]}, {"site": "P2", "mean": 3.65, "tensor": [[3.73, 0.1, -0.22], [0.18, 3.82, 0], [-0.26, 0.03, 3.41]]}, {"site": "N1", "mean": -2.87, "tensor": [[-3.39, 0, 0.65], [0, -2.38, 0], [0.68, 0, -2.85]]}, {"site": "N2", "mean": -2.71, "tensor": [[-2.25, 0, 0.01], [0.12, -2.4, -0.2], [0.11, -0.12, -3.49]]}, {"site": "N3", "mean": -2.8, "tensor": [[-2.44, 0.02, 0.18], [0.05, -3.54, -0.18], [0.18, -0.18, -2.41]]}, {"site": "N4", "mean": -2.75, "tensor": [[-3.39, 0.1, -0.35], [0.15, -2.5, -0.08], [-0.43, 0, -2.36]]}]}, "ground_state": {"method": "r²SCAN", "program": "dft", "energy_above_hull_meV_per_atom": 0, "magnetic_order": "none"}, "run_times": {"this_property": ["HSE06 single point (24 atoms, 12 k-points): 16 s on 16 vCPUs (Intel Xeon).", "HSE06 DFPT permittivity and Born charges with their ground state (24 atoms, 12 k-points, further k-points of its own for the field's response): 49 s on 16 vCPUs (Intel Xeon).", "Together these used 17 vCPU-minutes."]}}